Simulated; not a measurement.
{"material": "amorphous Zn₀.₉Y₀.₁O₀.₆₄N₀.₂₇ on GaN", "family": "amorphous insulators on GaN and silicon carbide", "design": {"channel": "GaN", "host": "Zn", "guest": "Y", "share": 0.1, "nitrogen": 0.3}, "what": "one cell of amorphous Zn₀.₉Y₀.₁O₀.₆₄N₀.₂₇", "formula": "Y7Zn63N19O45", "method": "Quenched from the melt with the learned potential PET-MAD, which also gave the vibrations, and relaxed with its cell in r²SCAN (our DFT code). The gap with vibrations is from one snapshot, so its difference from the gap at rest is noisy. A gap is at Γ. It passes over one filled level for every 20 anions, and up to as many empty ones that are spread over fewer than ten atoms. The optical permittivity is from r²SCAN in VASP.", "check_against_measurements": {"summary": "Barriers for holes were compared with 18 photoemission values from three groups, mostly of simple oxides on GaN. A change of insulator within one group's values was 0.63 eV off, against 1.03 eV for predicting no change, but among the metal oxides alone it was hardly better than predicting no change. Barriers for electrons failed the same check (1.6 eV off, no better than no change), and oxynitrides, the interface's own dipole and the other properties are unchecked.", "properties": {"barrier for holes": {"bar": "missed, with an error in a change of 0.63 eV, where 0.5 was allowed and predicting no change gives 1.03", "least_change_taken_as_resolved": "0.65 eV"}}, "failed": {"barrier for electrons": "an error in a change of 1.63 eV, against a bar of 0.50 and 1.60 for predicting no change"}}, "known_limit": "Against 12 measured cases on GaN and SiC, ten of this method's conduction edges were within about 0.8 eV, as often high as low. MgO's was about 3 eV too low, and that of an oxide of Al and Ti 1.5 eV too high. So a change in the barrier for electrons between insulators was no better than predicting none.", "caveats": ["By our own rule, a cell is partly crystallised if its cations' strongest Bragg peak is over half a perfect crystal's. Glassy ones have 0.15 to 0.4 of it, and some lie between.", "The hybrid's gaps of these glasses can miss those of real films by about 2 eV either way. Silica's is 9.9 eV against a measured 8.9 (Afanas'ev and Stesmans, 2000), and MgO's barriers on GaN are 2.3 eV for holes and 0.1 for electrons, against a measured 1.2 and 2.8 (Supardan and colleagues, 2019)."], "quench_ps": 15.3, "partly_crystallised": false, "density_g_cm3": 5.126, "optical_permittivity_zz": 5.019, "gap_ev": {"r2scan": 1.051, "hse06": 1.96, "dielectric_dependent_pbe0": 2.278, "dielectric_dependent_pbe0_with_vibrations": 2.285}, "cations": {"Y": {"anions_around": 6.286, "median_bond_angstrom": 2.327}, "Zn": {"anions_around": 3.46, "median_bond_angstrom": 1.971}}, "largest_force_left_ev_angstrom": 0.053, "structure_from_learned_potential": {"lattice_angstrom": [[12.308, 0.0, 0.0], [0.0, 12.308, 0.0], [0.0, 0.0, 12.308]], "sites_fractional": [["Y", 0.2614, 0.7755, 0.6247], ["O", 0.2041, 0.9258, 0.5054], ["O", 0.6548, 0.009, 0.7974], ["Y", 0.1592, 0.5006, 0.1285], ["N", 0.4288, 0.0015, 0.391], ["O", 0.1941, 0.5988, 0.6843], ["O", 0.0653, 0.4302, 0.4841], ["O", 0.0892, 0.159, 0.0428], ["Zn", 0.6725, 0.8831, 0.7051], ["Zn", 0.7655, 0.3314, 0.2245], ["N", 0.2754, 0.2127, 0.4595], ["Zn", 0.8229, 0.5364, 0.7843], ["Zn", 0.6899, 0.641, 0.587], ["Zn", 0.9377, 0.9163, 0.2792], ["O", 0.8587, 0.2171, 0.1681], ["N", 0.7958, 0.7435, 0.5572], ["Zn", 0.9424, 0.372, 0.5662], ["Y", 0.7571, 0.9172, 0.4712], ["N", 0.9647, 0.8129, 0.3848], ["Zn", 0.2845, 0.6554, 0.9293], ["Zn", 0.8965, 0.9251, 0.9795], ["O", 0.8273, 0.0257, 0.3314], ["O", 0.9106, 0.6685, 0.7929], ["Y", 0.4701, 0.6493, 0.1081], ["Zn", 0.3744, 0.1407, 0.3563], ["O", 0.158, 0.6901, 0.484], ["Zn", 0.1399, 0.871, 0.9245], ["Zn", 0.7527, 0.3395, 0.6805], ["Zn", 0.4093, 0.8455, 0.8412], ["Zn", 0.0903, 0.0108, 0.0972], ["N", 0.262, 0.3601, 0.0529], ["O", 0.9052, 0.2273, 0.5174], ["O", 0.3659, 0.5285, 0.8517], ["O", 0.2403, 0.1399, 0.8508], ["Zn", 0.548, 0.9616, 0.3036], ["Zn", 0.5205, 0.0997, 0.03], ["Zn", 0.1336, 0.9627, 0.7318], ["O", 0.6578, 0.0948, 0.5046], ["Zn", 0.0065, 0.6882, 0.9678], ["O", 0.3689, 0.1421, 0.0711], ["Zn", 0.3821, 0.3387, 0.4112], ["O", 0.6, 0.5483, 0.6722], ["O", 0.6639, 0.8621, 0.3265], ["Zn", 0.3724, 0.4386, 0.9804], ["Zn", 0.0051, 0.4827, 0.3306], ["O", 0.6996, 0.2413, 0.3298], ["Zn", 0.6075, 0.9226, 0.9245], ["Zn", 0.3613, 0.2369, 0.6148], ["Zn", 0.2712, 0.469, 0.7388], ["O", 0.2781, 0.9067, 0.7623], ["O", 0.1201, 0.0918, 0.6398], ["O", 0.4368, 0.723, 0.947], ["Zn", 0.913, 0.7513, 0.6518], ["Zn", 0.3571, 0.0493, 0.8032], ["Zn", 0.9198, 0.4557, 0.0747], ["O", 0.487, 0.3087, 0.537], ["Y", 0.7729, 0.0569, 0.1497], ["Zn", 0.6013, 0.7243, 0.3112], ["Zn", 0.0845, 0.6935, 0.7637], ["O", 0.7737, 0.452, 0.1297], ["Zn", 0.2368, 0.7888, 0.1352], ["N", 0.6425, 0.2105, 0.0472], ["O", 0.5888, 0.6605, 0.4657], ["Zn", 0.3502, 0.2791, 0.1519], ["O", 0.2293, 0.799, 0.2899], ["Y", 0.5319, 0.6351, 0.8131], ["N", 0.2068, 0.9186, 0.0611], ["O", 0.3675, 0.7623, 0.4834], ["Zn", 0.62, 0.245, 0.4709], ["Zn", 0.75, 0.1097, 0.6365], ["N", 0.856, 0.9972, 0.6226], ["Zn", 0.8714, 0.6877, 0.4277], ["Y", 0.2943, 0.645, 0.3646], ["O", 0.0024, 0.2087, 0.7757], ["Zn", 0.1618, 0.2199, 0.7396], ["Zn", 0.5621, 0.1324, 0.7374], ["O", 0.5911, 0.0477, 0.1826], ["N", 0.5166, 0.4733, 0.0614], ["O", 0.1309, 0.5799, 0.2888], ["Zn", 0.5532, 0.4304, 0.5952], ["O", 0.0262, 0.3914, 0.1985], ["N", 0.6917, 0.2162, 0.7404], ["O", 0.7265, 0.9215, 0.0311], ["O", 0.874, 0.7644, 0.0029], ["Zn", 0.5239, 0.4131, 0.2206], ["Zn", 0.7558, 0.4599, 0.4269], ["N", 0.8607, 0.5475, 0.3574], ["O", 0.6274, 0.476, 0.3179], ["N", 0.016, 0.9602, 0.8715], ["O", 0.6501, 0.7842, 0.8258], ["Zn", 0.0053, 0.1171, 0.9064], ["Zn", 0.5036, 0.7646, 0.5572], ["Zn", 0.7508, 0.1248, 0.8524], ["O", 0.4358, 0.7455, 0.7086], ["N", 0.6601, 0.6677, 0.154], ["Zn", 0.5785, 0.34, 0.0287], ["Zn", 0.3333, 0.9936, 0.0257], ["Zn", 0.6757, 0.5446, 0.0395], ["Zn", 0.2106, 0.0799, 0.5124], ["O", 0.9121, 0.3389, 0.9683], ["O", 0.3658, 0.4907, 0.423], ["Zn", 0.1255, 0.556, 0.5518], ["Zn", 0.3139, 0.8925, 0.3925], ["Zn", 0.7949, 0.2515, 0.0138], ["Zn", 0.5759, 0.196, 0.226], ["O", 0.0248, 0.5558, 0.0388], ["O", 0.2861, 0.638, 0.1055], ["Zn", 0.7368, 0.7823, 0.0932], ["O", 0.5969, 0.8916, 0.5708], ["Zn", 0.0843, 0.7269, 0.3321], ["O", 0.4555, 0.6627, 0.2805], ["Zn", 0.9651, 0.1246, 0.6272], ["Zn", 0.9364, 0.3411, 0.8179], ["O", 0.7089, 0.5738, 0.8892], ["Zn", 0.9353, 0.94, 0.7401], ["Zn", 0.7841, 0.7243, 0.8796], ["Zn", 0.7555, 0.5763, 0.2427], ["N", 0.2455, 0.3349, 0.6691], ["Zn", 0.0061, 0.2554, 0.1279], ["O", 0.9434, 0.9703, 0.1371], ["N", 0.4476, 0.279, 0.2731], ["Zn", 0.183, 0.3277, 0.5207], ["O", 0.8476, 0.1004, 0.9659], ["Zn", 0.2353, 0.2179, 0.9835], ["N", 0.0543, 0.823, 0.666], ["Zn", 0.0597, 0.8506, 0.5084], ["Zn", 0.5087, 0.5466, 0.3981], ["N", 0.1468, 0.7169, 0.9031], ["N", 0.881, 0.4245, 0.6995], ["N", 0.4563, 0.9822, 0.9234], ["Zn", 0.5068, 0.021, 0.5304], ["O", 0.696, 0.3753, 0.5346], ["O", 0.4331, 0.0998, 0.6628], ["Zn", 0.8256, 0.1626, 0.4015]]}, "structure_after_r2scan": {"lattice_angstrom": [[12.072, -0.079, -0.151], [-0.079, 12.557, -0.054], [-0.151, -0.054, 12.242]], "sites_fractional": [["Y", 0.2607, 0.777, 0.6226], ["O", 0.2001, 0.9276, 0.5005], ["O", 0.6553, 0.0063, 0.795], ["Y", 0.1569, 0.497, 0.1242], ["N", 0.4211, 0.0039, 0.3833], ["O", 0.194, 0.6003, 0.6862], ["O", 0.0645, 0.4306, 0.4846], ["O", 0.0941, 0.1556, 0.0479], ["Zn", 0.656, 0.8787, 0.7071], ["Zn", 0.7798, 0.3323, 0.2259], ["N", 0.2714, 0.2127, 0.4556], ["Zn", 0.8267, 0.5352, 0.7875], ["Zn", 0.6877, 0.6421, 0.5885], ["Zn", 0.94, 0.9151, 0.2814], ["O", 0.8629, 0.2139, 0.1733], ["N", 0.7931, 0.7449, 0.5573], ["Zn", 0.9437, 0.3731, 0.5719], ["Y", 0.7611, 0.9145, 0.4694], ["N", 0.9554, 0.8102, 0.3856], ["Zn", 0.2838, 0.6525, 0.9262], ["Zn", 0.8977, 0.9202, 0.9833], ["O", 0.8324, 0.0265, 0.3353], ["O", 0.9094, 0.6698, 0.7922], ["Y", 0.4691, 0.6484, 0.1073], ["Zn", 0.3727, 0.1436, 0.35], ["O", 0.153, 0.6882, 0.4826], ["Zn", 0.1378, 0.8729, 0.9252], ["Zn", 0.7581, 0.335, 0.6882], ["Zn", 0.4081, 0.8454, 0.8454], ["Zn", 0.0982, 0.0119, 0.1041], ["N", 0.2601, 0.3579, 0.052], ["O", 0.912, 0.2301, 0.5192], ["O", 0.366, 0.5298, 0.8521], ["O", 0.2448, 0.1381, 0.8506], ["Zn", 0.5454, 0.9669, 0.2997], ["Zn", 0.5223, 0.1034, 0.0283], ["Zn", 0.1348, 0.9617, 0.7275], ["O", 0.6514, 0.0998, 0.4992], ["Zn", 0.008, 0.6847, 0.9692], ["O", 0.3689, 0.1421, 0.0742], ["Zn", 0.3792, 0.341, 0.4111], ["O", 0.597, 0.5507, 0.671], ["O", 0.6607, 0.8664, 0.3214], ["Zn", 0.3698, 0.4378, 0.9785], ["Zn", 0.0052, 0.4819, 0.3302], ["O", 0.707, 0.2513, 0.3339], ["Zn", 0.6112, 0.9251, 0.9271], ["Zn", 0.3596, 0.2361, 0.6127], ["Zn", 0.2681, 0.4689, 0.7357], ["O", 0.282, 0.907, 0.7599], ["O", 0.1267, 0.0914, 0.6411], ["O", 0.4376, 0.7247, 0.9467], ["Zn", 0.9134, 0.7563, 0.6538], ["Zn", 0.3602, 0.0478, 0.8026], ["Zn", 0.9163, 0.4558, 0.0725], ["O", 0.4856, 0.3103, 0.5383], ["Y", 0.7792, 0.0551, 0.154], ["Zn", 0.6008, 0.7281, 0.3108], ["Zn", 0.0851, 0.6947, 0.7643], ["O", 0.7725, 0.4524, 0.1327], ["Zn", 0.2315, 0.7819, 0.1301], ["N", 0.6379, 0.2174, 0.051], ["O", 0.5867, 0.6639, 0.4635], ["Zn", 0.3484, 0.2784, 0.1541], ["O", 0.2194, 0.7955, 0.2856], ["Y", 0.5306, 0.6376, 0.8115], ["N", 0.2098, 0.9161, 0.0652], ["O", 0.3628, 0.7669, 0.479], ["Zn", 0.6203, 0.2484, 0.4717], ["Zn", 0.7505, 0.1093, 0.6295], ["N", 0.8612, 0.0026, 0.6153], ["Zn", 0.8675, 0.6831, 0.4314], ["Y", 0.2893, 0.6468, 0.3618], ["O", 0.0049, 0.2048, 0.7812], ["Zn", 0.1653, 0.2197, 0.741], ["Zn", 0.5631, 0.1296, 0.7337], ["O", 0.5954, 0.0543, 0.1836], ["N", 0.515, 0.4746, 0.0642], ["O", 0.1245, 0.5825, 0.2819], ["Zn", 0.5553, 0.4302, 0.5964], ["O", 0.0234, 0.3925, 0.197], ["N", 0.6956, 0.211, 0.7401], ["O", 0.7313, 0.9179, 0.0359], ["O", 0.8774, 0.7611, 0.0087], ["Zn", 0.5221, 0.4115, 0.2205], ["Zn", 0.7553, 0.4546, 0.4288], ["N", 0.8605, 0.5437, 0.3624], ["O", 0.624, 0.4778, 0.3216], ["N", 0.0123, 0.9595, 0.8739], ["O", 0.6495, 0.7849, 0.8292], ["Zn", 0.0073, 0.1135, 0.9108], ["Zn", 0.5034, 0.7677, 0.5514], ["Zn", 0.7586, 0.1188, 0.8481], ["O", 0.4383, 0.7483, 0.7056], ["N", 0.6617, 0.6671, 0.1559], ["Zn", 0.5774, 0.3455, 0.0258], ["Zn", 0.3362, 0.9935, 0.0296], ["Zn", 0.675, 0.546, 0.0405], ["Zn", 0.2117, 0.0789, 0.5093], ["O", 0.9174, 0.3286, 0.9778], ["O", 0.3605, 0.4913, 0.4146], ["Zn", 0.1233, 0.5574, 0.5512], ["Zn", 0.3071, 0.8927, 0.3847], ["Zn", 0.7921, 0.2457, 0.0158], ["Zn", 0.5822, 0.2015, 0.2253], ["O", 0.0253, 0.5446, 0.0191], ["O", 0.2827, 0.6338, 0.1023], ["Zn", 0.7407, 0.7814, 0.0991], ["O", 0.5961, 0.896, 0.5659], ["Zn", 0.0752, 0.7247, 0.3308], ["O", 0.4515, 0.6653, 0.2791], ["Zn", 0.9704, 0.127, 0.6267], ["Zn", 0.9446, 0.3372, 0.8269], ["O", 0.7084, 0.5747, 0.8899], ["Zn", 0.93, 0.9454, 0.7401], ["Zn", 0.7852, 0.7234, 0.8812], ["Zn", 0.7526, 0.5752, 0.2472], ["N", 0.2444, 0.3344, 0.6678], ["Zn", 0.0085, 0.2572, 0.1219], ["O", 0.948, 0.9692, 0.1406], ["N", 0.4499, 0.278, 0.2769], ["Zn", 0.1785, 0.3246, 0.5172], ["O", 0.8472, 0.0986, 0.971], ["Zn", 0.2383, 0.2155, 0.9829], ["N", 0.0594, 0.8231, 0.6659], ["Zn", 0.0558, 0.8519, 0.5074], ["Zn", 0.5053, 0.5504, 0.3948], ["N", 0.148, 0.7218, 0.9065], ["N", 0.8879, 0.4218, 0.7095], ["N", 0.4591, 0.9838, 0.9264], ["Zn", 0.5034, 0.0223, 0.524], ["O", 0.6994, 0.3752, 0.541], ["O", 0.4294, 0.0992, 0.6598], ["Zn", 0.8299, 0.1641, 0.401]]}, "run_times": ["r²SCAN and HSE06 on the channel's crystal in our DFT code (4 atoms): 11 s on 16 vCPUs (Intel Xeon).", "melt, quench and vibrations of the glass with PET-MAD, 6 runs (134 atoms): 2,686 to 6,058 s each on 4 vCPUs (AMD EPYC).", "r²SCAN relaxation of the glass in our DFT code, 6 runs (134 atoms): 223 to 582 s each on 16 vCPUs (Intel Xeon).", "levels of the glass in our DFT code, once with HSE06 and twice with dielectric-dependent PBE0, 6 runs (134 atoms): 601 to 1,921 s each on 16 vCPUs (AMD EPYC, Intel Xeon).", "melt and quench of the insulator on the channel with PET-MAD, 10 runs (327 atoms): 1,466 to 2,146 s each on 16 vCPUs (AMD EPYC).", "r²SCAN relaxation of the stack in our DFT code, 10 runs (417 atoms): 477 to 1,390 s each on 16 vCPUs (AMD EPYC, Intel Xeon)."]}